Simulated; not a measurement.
{"formula": "AgPdSe2", "space_group": "R3m", "property": "Bader charges", "method": {"name": "r²SCAN, with Bader's analysis of the density", "program": "our DFT code", "known_error": "In our tests on over 100 crystals, our DFT code's and VASP's mean charges of an element differed by 0.01 e in the median, and by about 0.3 e at most, in perchlorates, where our DFT code's match a calculation with all the electrons."}, "notes": ["Sites are numbered by element in the order of the structure's list, and are given only where an element's atoms differ by 0.05 e or more.", "A Bader charge is not an oxidation state: in a salt it's usually smaller, and in an alloy it also counts how the atoms share the space.", "Our own script averages the atoms' charges, and gives any maximum of the density on a bond between two like atoms of a non-metal or metalloid to those atoms.", "Electrons between the atoms, as in an electride, count as an atom's unless the density has a maximum there."], "structure": {"cell": {"a": 3.815, "c": 20.57}, "sites": [["Ag", "3a", 0, 0, 0], ["Pd", "3a", 0, 0, 0.1494], ["Se", "3a", 0, 0, 0.4145], ["Se", "3a", 0, 0, 0.8776]], "relaxed_in": "r²SCAN", "starting_structure": "a calculated one from the Alexandria database"}, "values": {"mean_charges_e": {"Ag": 0.32, "Pd": 0.3, "Se": -0.31}, "charges_of_unlike_sites_e": {"Se1": -0.38, "Se2": -0.25}, "mean_basin_volumes_Å3": {"Ag": 23.1, "Pd": 16.1, "Se": 23.6}}, "ground_state": {"method": "r²SCAN", "program": "our DFT code", "energy_above_hull_meV_per_atom": 98, "magnetic_order": "none"}, "run_times": {"this_property": ["Our DFT code, r²SCAN single point with Bader charges (4 atoms, 2,916 k-points): 60 s on 4 vCPUs (Intel Xeon)."]}}